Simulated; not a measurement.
{"step": "NH2* → NH* + H*", "covered_by": "N*, 12 in the cell, or 9.7 a nm²", "face": "tetragonal MoSi₂(112)", "about": "Part of a network of reactions for the thermal atomic layer deposition of MoSi2 on itself. The slab was cut from the crystal at rev-vdW-DF2's lattice (a = 3.215, c = 7.867 Å), and is 8.3 Å thick, with its lowest 57% of atoms held and Si outermost. In rev-vdW-DF2 it had the lowest surface energy of 19 endings of 9 low-index faces that aren't polar, each in its smallest cell, at chemical potentials midway between those of the film's equilibria with its two neighbouring solids. In rev-vdW-DF2's tests of this slab with Cl, CO and an adatom, a finer k-mesh than the energies' moved an energy of adsorption by up to 0.02 eV (1.8%), a wider cell (where the site was the same) by 0.03 eV (2.3%), and more held layers by 0.09 eV (7.4%), where the percentages are of those energies' mean size. Its outer atoms shift off their symmetric places, in patterns that lie within 0.02 eV a cell of one another. The film is taken to be this form of the crystal, though it may grow in another, or be amorphous.", "method": "Plane-wave PAW DFT in our DFT code. rev-vdW-DF2 made the structures and vibrations, from starts that learned potentials proposed, and r²SCAN+rVV10, optB88-vdW and RPBE are single points on those structures. optB88-vdW is close kin to rev-vdW-DF2, so their agreement shows little. RPBE has no dispersion, so it binds large fragments too weakly, to the slab and to each other. A star marks what is adsorbed. Energies are electronic, with no zero-point energy unless they say so. PET-MAD ran with D3 dispersion. The slab is Mo24Si60, with its lowest 48 atoms held, in a cell of 1.24 nm² by 22.5 Å, with a dipole correction. Its k-mesh is 2×2 shifted for structures and 3×3 for energies, which are extrapolated from a Gaussian smearing of 0.2 eV. Each energy had a search for lower electronic states. rev-vdW-DF2's also tested for a magnet, and the other methods have spin only where it found one. In a bond or a structure the slab's atoms are marked (s) and the layer's (l), and z is from the slab's highest atom under the layer alone. Atoms count as bonded within 1.22 times the sum of their covalent radii plus 0.1 Å, and hollows of different stacking aren't told apart. Wavenumbers are with the slab held still, so by the reduced mass the stretch of a bond to one of its atoms is too low, by up to about half where that atom is much the lighter. The layer is held still too, so the stretch of a heavy atom's bond to one of its light atoms can be several times too low. The layer's copies are spectators, and whatever the equation names is added to them. Every structure has that same count, which stay whole on the slab but are arranged anew, and its energy is taken against the layer alone, as its own search arranged it, which needn't be the lowest way. What is added can squeeze the spectators into the rest of a small cell, which can cost more than on a wide face at this coverage. Only a metal atom that is added, bare or in a complex, may bond to spectators, and not if one of its ligands is their like. Any other bond to one counts as another species, and so as another step. Whether such a layer would form, or last at a process's temperature, isn't tested here. Each reactant and product is at its lowest found, in a cell of its own with the whole layer.", "the_layer_alone_in_rev-vdW-DF2": {"copies_by_their_bonds": {"N to 1 Mo and 2 Si": 8, "N to 3 Si": 2, "N to 1 Mo and 3 Si": 1, "N to 2 Mo and 2 Si": 1}, "it_rebuilds_the_face": "It moves atoms of the slab by up to about 1.6 Å."}, "search": "The learned potential PET-MAD began 18 scans and 40 guesses with the bonds half made, tried tops in 64 further arrangements of the spectators, and refined the lowest. DFT tried 2 of its lowest paths, and a lower one may exist. Moves between sites, of the spectators too, are taken to be faster than the step.", "known_errors": ["Against 15 barriers of small molecules on Ru, Rh, Ir and NiAl, derived from measurements (three are those of functionals that match molecular beams, one of them RPBE), the mean absolute error was 0.41 eV (46% of the mean size) in rev-vdW-DF2, 0.50 (55%) in r²SCAN+rVV10, 0.35 (39%) in optB88-vdW and 0.16 (18%) in RPBE. On average rev-vdW-DF2 put the 7 from the gas 0.56 eV (77%) too low, the 5 splittings on the surface 0.29 eV (31%) too low and the 3 recombinations 0.28 eV (22%) too high. In rev-vdW-DF2, 29 differences between them of over 0.2 eV (0.87 on average) were 58% off, and 86% had the right sign. So rev-vdW-DF2 missed our pass mark (0.2 eV and 25%, with differences under 50% off and 85% right in sign). RPBE met it. Trends between faces are barely tested. No measured case had a halogen, a precursor or a large ligand, or was on Mo or a silicide.", "That check is of clean faces. Among spectators only two values were checked, water's binding among O on Ru and CO's barrier to burning among O on Rh (with 0.44 of a layer, against the measured 0.5), and the mean absolute error was 0.18 eV (20% of the mean size) in rev-vdW-DF2, 0.33 (37%) in r²SCAN+rVV10, 0.18 (21%) in optB88-vdW and 0.27 (30%) in RPBE. These are too few for a pass.", "A lower arrangement may exist. A fragment that is no step's reactant has seldom had such a start.", "Of 161 random states and tops on covered faces, a search twice as long from another seed found one lower by over 0.1 eV for 29 (18%), by 1.12 eV at most, and only a higher one for 25. It found one for 1 of the 2 that had none.", "In 14 random cases with no spin in the narrower cells, VASP's r²SCAN+rVV10 gave the saddles' heights over their two ends within 0.008 eV of this program's on average (1.0% of their mean size), and 0.04 eV at worst."], "outcome": "The top is a saddle that was converged on DFT's forces, with a negative curvature along its mode. DFT relaxations from its two sides gave the structures before and after it. Those could stop at 0.05 eV/Å, so either may be a shelf and no true minimum.", "top_above_the_reactants_eV": {"covered": {"rev-vdW-DF2": 1.97, "r²SCAN+rVV10": 2.0, "optB88-vdW": 2.01, "RPBE": 2.27, "range": "0.30 eV, 15% of their mean size (0.04 eV without RPBE)"}, "clean": {"rev-vdW-DF2": 1.67, "r²SCAN+rVV10": 1.74, "optB88-vdW": 1.73, "RPBE": 1.92}}, "top_above_the_products_eV": {"covered": {"rev-vdW-DF2": 2.4, "r²SCAN+rVV10": 2.38, "optB88-vdW": 2.51, "RPBE": 2.52, "range": "0.14 eV, 6% of their mean size (0.13 eV without RPBE)"}, "clean": {"rev-vdW-DF2": 1.8, "r²SCAN+rVV10": 1.85, "optB88-vdW": 1.88, "RPBE": 1.81}}, "reaction_energy_eV": {"covered": {"rev-vdW-DF2": -0.44, "r²SCAN+rVV10": -0.38, "optB88-vdW": -0.49, "RPBE": -0.25, "range": "0.24 eV, 62% of their mean size (0.11 eV without RPBE)", "signs": "agree"}, "clean": {"rev-vdW-DF2": -0.12, "r²SCAN+rVV10": -0.12, "optB88-vdW": -0.15, "RPBE": 0.11}}, "rates": {"about": "By transition-state theory, at kT/h over the highest in free energy of the top and the two sides, with no tunnelling, diffusion or count of equivalent paths. Where two fragments meet, a constant is per site, and is to be multiplied by both coverages. The adsorbate's atoms vibrate harmonically on a rigid slab, with imaginary modes and those under 50 cm⁻¹ raised to that, which understates the entropy of what is loosely bound. They leave out the layer's own vibrations and the entropy of its arrangements.", "°C": [200, 300, 400], "forward": {"rev-vdW-DF2_zero_point_change_to_the_top_eV": -0.14, "rev-vdW-DF2_prefactor_over_the_top_at_300_°C_per_s": "1.5e+12", "log10_rate_constant_per_s": {"rev-vdW-DF2": [-7.2, -3.8, -1.5], "r²SCAN+rVV10": [-7.6, -4.2, -1.7], "optB88-vdW": [-7.7, -4.3, -1.8], "RPBE": [-10.4, -6.5, -3.7], "range": [3.2, 2.7, 2.2], "range_without_RPBE": [0.5, 0.5, 0.3]}}, "backward": {"rev-vdW-DF2_zero_point_change_to_the_top_eV": -0.09, "rev-vdW-DF2_prefactor_over_the_top_at_300_°C_per_s": "1.0e+13", "log10_rate_constant_per_s": {"rev-vdW-DF2": [-11.7, -7.3, -4.3], "r²SCAN+rVV10": [-11.5, -7.1, -4.1], "optB88-vdW": [-12.8, -8.3, -5.1], "RPBE": [-12.9, -8.3, -5.1], "range": [1.4, 1.2, 1.0], "range_without_RPBE": [1.3, 1.2, 1.0]}}}, "in_rev-vdW-DF2": {"apart": {"NH2*": "N to 1 Si", "H*": "H to 1 Si", "NH*": "N to 2 Si"}, "along_the_path": {"before": {"eV_against_the_top_on_the_structures_mesh": -1.16, "parting_N1–H3_Å": 1.02, "bonded": "N to 1 Mo and 1 Si"}, "top": {"eV_against_the_top_on_the_structures_mesh": 0.0, "parting_N1–H3_Å": 1.57, "bonded": "N to 1 Mo and 1 Si; H to 1 Mo and 1 Si"}, "after": {"eV_against_the_top_on_the_structures_mesh": -0.04, "parting_N1–H3_Å": 1.9, "bonded": "N to 1 Mo and 1 Si; H to 1 Mo and 1 Si"}}, "at_the_top": {"bonds_to_the_slab_Å": {"N1–Si(s)": [1.65], "N1–Mo(s)": [2.4], "H3–Si(s)": [1.7], "H3–Mo(s)": [1.86]}, "own_bonds_Å": {"N1–H2": 1.02}, "bader_charge_e": -1.52, "bader_charges_e": {"N1": -1.64, "H2": 0.42, "H3": -0.31}, "work_function_eV": {"the_layer_alone": 5.07, "with_it": 4.99}, "wavenumbers_cm-1": "485i 247 357 667 766 835 907 1422 3398", "to_the_nearest_spectators_Å": ["H2–N(l) 2.09", "H3–N(l) 2.54", "N1–N(l) 2.85"], "structure_Å": "N1 0.00 0.00 0.33; H2 0.91 0.01 0.80; H3 -0.27 1.37 -0.40; Mo(s) 0.69 0.73 -1.85; Si(s) -0.89 -1.34 -0.02; Si(s) -0.48 2.93 -1.03; N(l) 2.25 1.20 -0.26; N(l) 0.76 3.64 0.05; N(l) -2.52 -1.14 -0.37"}}, "doubts": ["Some of these results are doubtful; see the notes after them."], "notes_on_the_results": {"doubts": ["NH2*, with the layer, moves an atom of the slab by about 1.61 Å, so it doesn't simply lie on the face as that was cut.", "H*, with the layer, moves an atom of the slab by about 1.69 Å, so it doesn't simply lie on the face as that was cut.", "NH*, with the layer, moves an atom of the slab by about 1.77 Å, so it doesn't simply lie on the face as that was cut.", "The top, with the layer, moves an atom of the slab by about 1.48 Å, so it doesn't simply lie on the face as that was cut.", "In rev-vdW-DF2 the minimum just after the top is shallow, and lies about 2.36 eV above the products' own states. The way on from there wasn't followed, so the barrier may be too low."]}, "run_times": ["a search for a fragment's layers with the learned potential PET-MAD (102 atoms): 1,936 s on 16 vCPUs (AMD EPYC).", "anneals by molecular dynamics, and relaxations with a learned potential, and not DFT (96 atoms): 38 s on one shared H100.", "relaxations with a learned potential, and not DFT (96 atoms): 2 s on one shared H100.", "rev-vdW-DF2 relaxation of a slab in our DFT code, 5 runs (96 atoms): 76 to 144 s each on 16 vCPUs (AMD EPYC).", "rev-vdW-DF2 single point on a slab in our DFT code, with a search for lower electronic states, 3 runs (96 to 99 atoms): 33 to 934 s each on 16 vCPUs (AMD EPYC, Intel Xeon).", "a search for a fragment's poses with the learned potential PET-MAD (87 atoms): 140 s on 16 vCPUs (AMD EPYC).", "a search for a step's saddles with the learned potential PET-MAD, 2 runs (87 to 99 atoms): 944 to 2,433 s each on 16 vCPUs (AMD EPYC, Intel Xeon).", "a search for a fragment's poses among spectators with the learned potential PET-MAD (99 atoms): 737 s on 16 vCPUs (Intel Xeon).", "rev-vdW-DF2 search for a saddle and its ends in our DFT code, with the learned potential PET-MAD choosing the steps (99 atoms): 448 s on 16 vCPUs (AMD EPYC).", "r²SCAN+rVV10 single point on a slab in our DFT code, with a search for lower electronic states, 2 runs (96 to 99 atoms): 131 to 305 s each on 16 vCPUs (AMD EPYC, Intel Xeon).", "optB88-vdW single point on a slab in our DFT code, with a search for lower electronic states, 2 runs (96 to 99 atoms): 39 to 46 s each on 16 vCPUs (AMD EPYC).", "RPBE single point on a slab in our DFT code, with a search for lower electronic states, 2 runs (96 to 99 atoms): 31 to 40 s each on 16 vCPUs (AMD EPYC).", "rev-vdW-DF2 force constants of an adsorbate by finite differences in our DFT code (99 atoms): 296 s on 16 vCPUs (Intel Xeon)."]}